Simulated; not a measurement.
{"material": "amorphous Ta₇₈Bi₂₂ oxide", "family": "optical oxide films and glasses", "design": {"base": "Ta", "second": "Bi", "second_percent": 22, "third": null, "third_percent": 0, "fourth": null, "fourth_percent": 0}, "nominal_atomic_percent": {"Bi": 6.71, "O": 69.51, "Ta": 23.78}, "method": "One cell of this glass, which learned potentials quenched from the melt and DFT then relaxed. One cell's values scatter about the glass's. Springs kept the hot anions from pairing. So fast a quench leaves more disorder than a real glass has, and the composition may really crystallise or unmix. VASP then calculated the cells in r²SCAN+rVV10 at one k-point, without spin. A cell counts as relaxed if no force is over 0.15 eV/Å. A learned potential proposes how the ions follow a strain or a field, and directions in which it slides are pinned. That can leave one cell's modulus a fifth too high. The moduli are Voigt's averages, an upper bound. Neighbours are counted within 1.32 times the cation's usual distance to its three nearest anions, and their means are over the cations. The mean bond length averages each kind of bond's median. The formation energy is from the elements' crystals and molecules, whose runs had their own cutoff and k-meshes, with no correction. The electrons' responses are plain r²SCAN's. ε∞ and the Born charges are from our DFT code, by perturbation theory on a 3×3×3 mesh, and the ions' part of κ from its r²SCAN+rVV10 forces at one k-point. For the charges and the ions' part, our DFT code first relaxed each cell's atoms and volume again, in r²SCAN+rVV10. ε∞, the other values and any relaxed structure shown are of the cells as VASP had relaxed them. The spectrum is VASP's, of independent electrons on a 2×2×2 mesh, with the empty bands raised by HSE06's shift. Tauc's line is fitted where α is 30,000 to 200,000 per cm, and no gap is given where it ends well below the cells' lowest transitions. The index is at 633 nm, from our DFT code's ε∞, with that spectrum's dispersion.", "check_against_measurements": {"summary": "Against measurements on dense films and bulk glasses of oxides and oxynitrides, this method's mean error, and its root-mean-square error in a change, were: density 1% low and 5% (45 cases); Young's modulus 18% low and 21% (29 cases); index 1% high and 3% (34 cases); dielectric constant κ 3% low and 37% (76 cases); Tauc gap 13% low and 23% (31 cases, and 1 with no value). Over amorphous materials of all sorts, they were 1% high and 2% for 50 bond lengths, and 1% high and 13% for 53 coordination numbers. No formation energy or thermal conductivity was compared. Those cases had ε∞, the Born charges and the forces from VASP, so the index and κ with our DFT code's haven't been compared with measurements.", "properties": {"density": {"bar": "met", "least_change_taken_as_resolved": "12%"}, "Young's modulus": {"bar": "missed, with an error in a change of 21% (23% among films), against a bar of 11% and 64% for predicting no change", "least_change_taken_as_resolved": "26%"}, "refractive index": {"bar": "missed, with an error in a change of 4.1% among films, against a bar of 3.5% and 19% for predicting no change", "least_change_taken_as_resolved": "7%"}, "dielectric constant κ": {"bar": "missed, with an error in a change of 37% (45% among films), against a bar of 15% and 90% for predicting no change", "least_change_taken_as_resolved": "57%"}, "Tauc gap": {"bar": "missed, with an error in a change of 23%, against a bar of 9% and 39% for predicting no change", "least_change_taken_as_resolved": "26%"}, "mean bond length": {"bar": "missed, with an error in a change of 2.7% among films, against a bar of 2% and 22% for predicting no change", "least_change_taken_as_resolved": "4%"}, "mean coordination number": {"bar": "missed, with an error in a change of 13% (15% among films), against a bar of 10% and 69% for predicting no change", "least_change_taken_as_resolved": "17%"}}}, "atoms_in_the_cell": {"Bi": 7, "O": 68, "Ta": 23}, "density_g_per_cm3": 7.726, "youngs_modulus_gpa": 77.942, "mean_coordination": 5.467, "mean_bond_length_angstrom": 2.022, "formation_energy_ev_per_atom": -2.731, "static_dielectric_constant": 20.663, "refractive_index": 2.147, "tauc_gap_ev": 4.446, "bulk_modulus_gpa": 52.939, "shear_modulus_gpa": 31.062, "electronic_dielectric_constant": 4.407, "hse06_gap_between_levels_at_gamma_ev": 4.462, "failures": [], "structure_from_the_learned_potential": {"cubic_cell_side_angstrom": 11.387, "positions_angstrom": {"Bi": [[8.655, 8.851, 0.421], [9.793, 5.71, 3.901], [2.562, 8.51, 4.352], [2.723, 11.124, 6.757], [4.533, 1.714, 3.908], [8.546, 4.721, 9.981], [2.456, 3.222, 1.284]], "O": [[6.03, 3.352, 4.189], [4.018, 7.417, 3.372], [1.815, 9.516, 7.793], [3.063, 10.267, 3.29], [11.195, 5.075, 5.522], [6.644, 4.257, 9.059], [11.197, 11.091, 3.086], [4.046, 10.928, 10.99], [6.148, 9.595, 9.273], [5.157, 0.475, 2.063], [1.677, 0.85, 8.256], [10.046, 5.315, 8.339], [8.952, 0.842, 0.942], [5.268, 1.93, 10.006], [8.943, 2.82, 9.197], [3.378, 3.552, 8.696], [0.346, 1.739, 5.212], [1.985, 6.659, 0.389], [6.362, 8.448, 4.088], [3.184, 7.967, 9.719], [0.135, 7.516, 7.221], [9.627, 7.697, 5.192], [0.475, 8.369, 10.208], [10.617, 3.891, 3.029], [3.008, 2.138, 6.032], [6.715, 11.227, 11.202], [5.008, 7.03, 0.499], [7.422, 2.902, 6.824], [4.499, 5.72, 9.241], [8.981, 10.336, 5.024], [0.806, 3.533, 7.608], [6.26, 4.133, 0.177], [4.521, 3.068, 2.093], [2.525, 2.148, 10.779], [0.031, 10.264, 5.672], [9.344, 1.508, 3.662], [11.249, 2.0, 1.45], [1.759, 6.022, 8.445], [9.471, 0.982, 6.514], [10.402, 7.837, 1.018], [11.173, 11.367, 11.244], [4.057, 6.937, 6.843], [9.335, 0.471, 9.323], [9.306, 3.201, 0.231], [4.932, 9.249, 1.595], [4.299, 9.154, 5.656], [6.195, 6.12, 5.312], [6.847, 0.558, 8.317], [8.217, 7.802, 9.966], [1.118, 7.819, 2.716], [7.545, 10.396, 2.682], [5.058, 4.315, 6.745], [0.064, 2.563, 10.005], [5.817, 5.689, 2.605], [3.714, 4.553, 11.273], [8.46, 4.74, 5.16], [2.3, 3.253, 3.709], [8.191, 4.386, 2.386], [4.211, 11.259, 8.181], [7.436, 7.709, 1.624], [6.567, 7.206, 7.686], [9.175, 9.226, 7.735], [2.315, 4.912, 6.106], [2.425, 0.969, 1.787], [7.205, 2.194, 2.132], [6.862, 9.32, 6.423], [1.726, 9.893, 0.994], [6.201, 0.323, 4.764]], "Ta": [[1.538, 8.021, 8.785], [10.029, 1.507, 10.687], [7.461, 8.618, 8.447], [6.734, 4.278, 5.66], [3.727, 10.658, 1.506], [5.103, 3.78, 9.951], [10.382, 0.467, 4.862], [1.656, 3.164, 5.395], [6.284, 3.998, 2.037], [0.874, 8.123, 0.939], [8.305, 1.561, 7.878], [9.397, 2.804, 2.178], [5.6, 7.801, 5.99], [5.337, 11.375, 9.623], [7.16, 10.171, 4.64], [10.37, 8.83, 6.351], [3.664, 6.472, 10.842], [3.629, 5.226, 7.449], [1.747, 2.438, 9.116], [5.644, 7.595, 2.354], [0.624, 0.277, 1.535], [0.174, 5.33, 7.337], [7.151, 0.4, 1.493]]}}, "structure_relaxed_by_dft": {"cubic_cell_side_angstrom": 11.299, "positions_angstrom": {"Bi": [[8.597, 8.778, 0.381], [9.715, 5.65, 3.839], [2.506, 8.48, 4.422], [2.7, 11.1, 6.633], [4.462, 1.711, 3.907], [8.476, 4.748, 9.915], [2.394, 3.193, 1.217]], "O": [[5.973, 3.337, 4.137], [4.264, 7.375, 3.941], [1.843, 9.455, 7.707], [2.952, 10.252, 3.355], [11.16, 4.951, 5.444], [6.608, 4.254, 8.937], [11.039, 10.93, 3.04], [4.029, 10.786, 10.948], [5.928, 9.431, 9.142], [5.124, 0.414, 2.054], [1.53, 0.828, 8.14], [9.947, 5.282, 8.256], [8.862, 0.882, 0.888], [5.365, 1.882, 9.999], [8.85, 2.784, 9.17], [3.402, 3.496, 8.61], [0.369, 1.778, 5.077], [1.859, 6.469, 0.275], [6.435, 8.455, 4.017], [3.162, 7.957, 9.678], [0.167, 7.459, 7.165], [9.661, 7.621, 5.116], [0.438, 8.345, 10.162], [10.567, 3.835, 2.995], [2.962, 2.21, 5.926], [6.699, 10.967, 11.129], [4.861, 6.964, 0.59], [7.325, 2.836, 6.806], [4.495, 5.699, 9.158], [8.997, 10.211, 5.063], [0.829, 3.534, 7.57], [6.243, 4.165, 0.155], [4.476, 2.991, 2.016], [2.568, 2.042, 10.662], [0.126, 10.23, 5.643], [9.237, 1.475, 3.623], [11.147, 1.969, 1.427], [1.762, 5.98, 8.44], [9.439, 1.009, 6.446], [10.334, 7.737, 1.135], [11.068, 11.251, 11.127], [3.963, 6.939, 6.754], [9.318, 0.443, 9.224], [9.263, 3.259, 0.234], [4.685, 9.063, 1.76], [4.226, 9.29, 5.732], [6.225, 6.077, 5.231], [6.834, 0.42, 8.249], [8.075, 7.707, 9.88], [1.399, 7.643, 2.644], [7.61, 10.311, 2.65], [5.008, 4.31, 6.661], [0.11, 2.605, 9.969], [5.635, 5.619, 2.604], [3.688, 4.479, 11.152], [8.464, 4.643, 5.167], [2.308, 3.357, 3.606], [8.104, 4.381, 2.408], [4.125, 0.07, 8.144], [7.341, 7.629, 1.616], [6.461, 7.117, 7.529], [9.078, 9.096, 7.669], [2.266, 4.971, 6.057], [2.381, 0.948, 1.786], [7.14, 2.184, 2.076], [6.78, 9.26, 6.345], [1.697, 9.784, 0.989], [6.208, 0.394, 4.685]], "Ta": [[1.522, 7.992, 8.728], [9.958, 1.541, 10.59], [7.311, 8.517, 8.317], [6.703, 4.25, 5.624], [3.621, 10.577, 1.517], [5.094, 3.721, 9.861], [10.341, 0.478, 4.808], [1.6, 3.267, 5.267], [6.197, 3.953, 2.017], [0.875, 7.994, 0.92], [8.254, 1.507, 7.83], [9.292, 2.788, 2.148], [5.447, 7.78, 5.797], [5.295, 11.246, 9.543], [7.171, 10.143, 4.615], [10.301, 8.81, 6.284], [3.599, 6.406, 10.737], [3.601, 5.22, 7.399], [1.752, 2.392, 9.014], [5.616, 7.511, 2.397], [0.579, 0.233, 1.507], [0.183, 5.318, 7.273], [7.075, 0.365, 1.482]]}}, "run_times": ["r²SCAN response to a field in our DFT code, 8 runs (98 to 99 atoms): 42 to 51 s each on one H100.", "r²SCAN+rVV10 relaxation in our DFT code, 4 runs (98 to 99 atoms): 74 to 156 s each on 8 vCPUs (AMD EPYC, Intel Xeon).", "r²SCAN+rVV10 force constants in our DFT code, along moves proposed by the learned potential PET-MAD-S 1.6, 4 runs (98 to 99 atoms): 173 to 258 s each on 8 vCPUs (AMD EPYC, Intel Xeon)."]}